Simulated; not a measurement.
{"material": "amorphous SiO₂/largely crystalline HfO₂ with an oxide layer of 50% Ba and 50% Rb", "family": "dipole layers between amorphous silica and largely crystalline hafnia", "design": {"dopant": "Ba", "codopant": "Rb", "share": 50}, "added_cations_1e14_per_cm2": {"Ba": 3.63, "Rb": 3.63}, "method": "Learned potentials made this structure. NEP89 quenched the two films, and PET-MAD relaxed them, and then, with every mass set to 25 u, melted the middle of the stack at 5000 K, held it at 3200 K for 4.5 ps, cooled it to 1400 K in 9 ps and then to 100 K, and relaxed it. r²SCAN at 500 eV (PAW, Γ point, dipole correction) then relaxed it for up to 12 steps, towards 0.12 eV/Å. Atoms tagged 0 stayed where the potentials put them, and those tagged 2 moved as one body. The undoped stacks' and crystalline oxides' values were calculated beforehand in the DFT code, with the same PAW files. A threshold shift is the vacuum step of a blank, which is the same stack with a layer of HfO₂, less this stack's.", "check_against_measurements": "This method missed its check: for six elements, differences between mean shifts were 0.32 V off, where 0.25 was allowed and predicting no change gives 0.44. That supports a large change's direction, and not its size. The other quantities are unchecked. No measured shift was compared for Ba. No measured shift was compared for Rb.", "limits": "There is no silicon channel, gate metal or fixed charge, and the layer was put at the interface by hand. The potentials have no explicit long-range electrostatics. PET-MAD's energies favour large dipoles more than r²SCAN's do, so it probably exaggerates differences between layers. The slab's free faces can set its gap. The melt's height is fixed by an assumed volume for each oxide, which the added thickness mostly repeats.", "note": "This is one small glass. Its step scatters from glass to glass by 0.6 to 1.2 V, depending on the layer, so only the mean of many is a prediction. A state's shares are as the DFT code divides it among the atoms, and another division would give other shares.", "zero_of_the_shifts": "The blank only adds HfO₂ to HfO₂, which should shift nothing, yet its vacuum step lies 0.26 ± 0.05 V from that of the stack with no layer, for an unknown cause. So the zero of these shifts is unsure by about that much, and those from the blank were mostly more negative than the measured ones.", "threshold_shift_of_all_cells_V": {"mean": -1.64, "standard_error": 0.106, "cells": 126, "mean_from_the_stack_with_no_layer": -1.378}, "r2SCAN": {"vacuum_step_hafnia_less_silica_eV": 0.372, "slab_gap_eV": 3.283, "highest_filled_state_shares": {"O": 0.92, "Si": 0.0, "Hf": 0.07, "Ba": 0.01, "Rb": 0.0}, "lowest_empty_state_shares": {"O": 0.58, "Si": 0.1, "Hf": 0.01, "Ba": 0.12, "Rb": 0.18}, "threshold_shift_V": -1.76, "largest_force_left_eV_per_angstrom": 0.303, "dopants": {"Ba": {"effective_coordination_number": 5.02, "oxygen_bond_angstrom": 2.64, "share_of_its_oxygens_on_Si": 0.35, "share_of_its_oxygens_on_Hf": 0.65}, "Rb": {"effective_coordination_number": 4.95, "oxygen_bond_angstrom": 2.86, "share_of_its_oxygens_on_Si": 0.38, "share_of_its_oxygens_on_Hf": 0.69}}, "Si_O_Si_bridges": 49, "oxygens_on_one_Si": 1, "O_O_bonds": 0}, "structure_from_the_learned_potentials": {"cell_angstrom": [10.5, 10.5, 30.0], "elements": "O O O Si O O Si Si O O O O O O Si O O Si Si O O O Si O O Si Si Si Si O O O Si Si O O O O O O O O O Si O Si O O O O O O Si Si Si O Si O Si O Si O O Si O Si Si O O O O O O O Hf O O O Hf O O O Hf O O O O Hf Hf Hf O Hf Hf Hf O Hf Hf O Hf O Hf Hf O O O Hf Hf O O O O O Hf O O O Hf O O O Hf Hf O Hf O Hf Hf O O O O O O O O O Hf O O O O O O O Ba O Rb Rb Rb O O Ba O Ba Rb O Ba O", "tags": "00101011101100111000011000001111010101111000110011001100011111110000110021212221121112122211212111211121221221111212221222212111111222112222121211111111111111", "positions_angstrom": [[1.993, 1.491, 9.085], [4.124, 2.274, 7.688], [2.049, 9.031, 12.578], [9.264, 4.665, 6.164], [8.754, 8.781, 10.307], [5.684, 2.677, 5.657], [4.742, 10.21, 9.712], [3.3, 4.1, 11.37], [8.448, 0.518, 10.789], [8.797, 4.752, 7.718], [7.35, 8.517, 12.36], [0.796, 5.788, 9.946], [2.145, 7.383, 8.148], [10.11, 0.345, 8.84], [6.186, 5.209, 10.804], [10.045, 9.277, 12.418], [3.56, 3.616, 9.818], [0.971, 0.713, 8.078], [4.201, 2.12, 6.082], [4.209, 0.537, 5.72], [8.827, 8.846, 6.174], [1.554, 3.669, 11.292], [8.734, 10.127, 9.416], [0.707, 1.694, 6.795], [6.186, 9.282, 6.153], [2.077, 8.446, 6.916], [9.853, 7.606, 6.483], [4.667, 9.713, 6.541], [4.685, 1.55, 11.984], [4.712, 8.255, 12.357], [7.458, 4.917, 11.806], [6.599, 4.615, 9.342], [0.854, 7.152, 9.113], [8.739, 3.975, 11.548], [7.365, 2.613, 7.788], [4.916, 4.626, 11.536], [4.688, 10.034, 8.13], [3.428, 9.566, 10.44], [0.588, 6.808, 12.397], [0.927, 8.349, 10.253], [4.001, 0.249, 12.73], [10.065, 7.369, 8.11], [2.804, 2.816, 5.509], [7.881, 3.848, 8.705], [4.834, 1.209, 10.384], [7.606, 1.707, 13.275], [1.689, 9.894, 7.52], [1.978, 3.761, 7.786], [10.023, 4.738, 12.08], [6.116, 6.811, 10.64], [3.549, 8.567, 6.24], [7.71, 10.076, 8.177], [3.54, 9.332, 12.052], [1.02, 5.311, 11.53], [2.926, 2.761, 8.655], [8.186, 3.61, 5.491], [1.425, 3.113, 6.401], [5.992, 9.395, 10.337], [8.499, 9.652, 11.853], [8.157, 0.191, 13.219], [6.064, 8.192, 11.423], [8.68, 2.634, 12.461], [6.115, 1.853, 12.645], [0.748, 8.295, 11.86], [9.304, 6.249, 5.747], [7.235, 2.443, 6.165], [7.643, 9.903, 6.566], [7.726, 0.898, 5.875], [8.811, 3.45, 10.0], [2.655, 5.53, 11.958], [0.268, 4.088, 5.83], [0.856, 7.983, 5.932], [8.326, 4.781, 24.457], [10.166, 2.94, 18.934], [1.782, 3.029, 24.081], [9.132, 8.428, 16.702], [8.324, 1.282, 24.452], [0.31, 10.03, 22.695], [9.697, 8.279, 22.982], [1.869, 8.217, 21.017], [5.233, 8.311, 20.85], [0.308, 3.031, 22.694], [6.112, 6.464, 20.371], [2.491, 2.975, 19.513], [10.279, 4.711, 20.839], [3.033, 10.036, 22.498], [9.735, 8.302, 20.858], [1.782, 10.03, 24.083], [1.783, 6.528, 24.076], [7.033, 6.529, 24.084], [4.76, 1.331, 20.822], [0.843, 2.991, 20.544], [4.449, 8.281, 22.979], [0.779, 9.779, 20.469], [3.077, 8.282, 24.449], [6.06, 10.183, 20.415], [8.874, 4.532, 19.034], [7.332, 7.247, 19.077], [7.029, 3.029, 24.081], [3.066, 1.137, 16.91], [6.165, 3.047, 20.366], [9.067, 2.749, 16.068], [0.634, 1.28, 24.509], [4.906, 6.233, 18.798], [3.077, 4.779, 24.447], [9.696, 1.28, 22.982], [8.705, 1.208, 19.247], [5.885, 8.283, 24.509], [5.558, 3.028, 22.691], [4.99, 10.295, 18.73], [10.249, 1.285, 20.894], [8.862, 1.175, 17.145], [3.672, 1.343, 18.771], [3.035, 6.531, 22.493], [2.083, 5.733, 19.441], [5.561, 6.531, 22.695], [4.444, 1.279, 22.981], [0.636, 4.782, 24.507], [9.74, 6.321, 18.897], [8.284, 10.03, 22.498], [7.032, 10.03, 24.081], [9.694, 4.78, 22.982], [8.327, 8.28, 24.455], [3.632, 4.644, 18.858], [0.636, 8.277, 24.508], [0.665, 6.74, 20.374], [9.033, 8.32, 18.639], [8.858, 4.53, 16.933], [7.613, 9.922, 19.128], [10.055, 10.237, 18.898], [7.565, 2.904, 18.781], [8.283, 6.53, 22.499], [0.311, 6.529, 22.687], [5.884, 4.78, 24.506], [7.271, 1.341, 20.73], [2.222, 0.224, 19.535], [4.448, 4.779, 22.977], [5.883, 1.279, 24.508], [3.03, 3.025, 22.494], [3.075, 1.281, 24.457], [7.353, 4.799, 20.376], [8.28, 3.033, 22.497], [4.976, 3.013, 18.711], [5.563, 10.031, 22.688], [3.379, 8.259, 18.874], [3.327, 4.701, 16.923], [8.821, 6.902, 14.083], [6.218, 5.398, 16.638], [0.807, 6.078, 16.728], [0.806, 8.207, 18.755], [7.578, 2.319, 14.772], [2.831, 2.946, 15.266], [0.295, 2.434, 15.282], [0.587, 10.361, 16.655], [6.678, 10.191, 16.378], [4.807, 4.691, 20.847], [0.577, 1.466, 11.622], [3.599, 2.706, 12.348]]}, "structure_after_r2SCAN": {"cell_angstrom": [10.5, 10.5, 30.0], "elements": "O O O Si O O Si Si O O O O O O Si O O Si Si O O O Si O O Si Si Si Si O O O Si Si O O O O O O O O O Si O Si O O O O O O Si Si Si O Si O Si O Si O O Si O Si Si O O O O O O O Hf O O O Hf O O O Hf O O O O Hf Hf Hf O Hf Hf Hf O Hf Hf O Hf O Hf Hf O O O Hf Hf O O O O O Hf O O O Hf O O O Hf Hf O Hf O Hf Hf O O O O O O O O O Hf O O O O O O O Ba O Rb Rb Rb O O Ba O Ba Rb O Ba O", "tags": "00101011101100111000011000001111010101111000110011001100011111110000110021212221121112122211212111211121221221111212221222212111111222112222121211111111111111", "positions_angstrom": [[1.993, 1.491, 9.085], [4.124, 2.274, 7.688], [2.074, 8.855, 12.615], [9.264, 4.665, 6.164], [8.799, 8.731, 10.256], [5.684, 2.677, 5.657], [4.755, 10.14, 9.715], [3.324, 4.042, 11.336], [8.43, 0.446, 10.788], [8.797, 4.752, 7.718], [7.392, 8.383, 12.309], [0.775, 5.75, 9.888], [2.145, 7.383, 8.148], [10.11, 0.345, 8.84], [6.182, 5.151, 10.805], [10.067, 9.178, 12.41], [3.635, 3.617, 9.78], [0.971, 0.713, 8.078], [4.201, 2.12, 6.082], [4.209, 0.537, 5.72], [8.827, 8.846, 6.174], [1.612, 3.609, 11.206], [8.756, 10.113, 9.406], [0.707, 1.694, 6.795], [6.186, 9.282, 6.153], [2.077, 8.446, 6.916], [9.853, 7.606, 6.483], [4.667, 9.713, 6.541], [4.68, 1.459, 11.978], [4.739, 8.215, 12.382], [7.491, 4.902, 11.774], [6.588, 4.588, 9.334], [0.854, 7.152, 9.113], [8.719, 3.884, 11.523], [7.365, 2.613, 7.788], [4.957, 4.526, 11.582], [4.688, 10.034, 8.13], [3.444, 9.478, 10.438], [0.56, 6.679, 12.34], [0.954, 8.304, 10.272], [3.918, 0.188, 12.706], [10.065, 7.369, 8.11], [2.804, 2.816, 5.509], [7.881, 3.848, 8.705], [4.883, 1.129, 10.392], [7.593, 1.547, 13.305], [1.689, 9.894, 7.52], [1.978, 3.761, 7.786], [10.074, 4.538, 12.04], [6.044, 6.74, 10.632], [3.549, 8.567, 6.24], [7.71, 10.076, 8.177], [3.531, 9.241, 12.048], [1.036, 5.217, 11.448], [2.926, 2.761, 8.655], [8.186, 3.61, 5.491], [1.425, 3.113, 6.401], [6.0, 9.301, 10.312], [8.527, 9.54, 11.807], [8.165, 0.052, 13.158], [6.07, 8.119, 11.416], [8.536, 2.577, 12.452], [6.058, 1.711, 12.768], [0.748, 8.187, 11.869], [9.304, 6.249, 5.747], [7.235, 2.443, 6.165], [7.643, 9.903, 6.566], [7.726, 0.898, 5.875], [8.794, 3.396, 9.976], [2.669, 5.484, 11.881], [0.268, 4.088, 5.83], [0.856, 7.983, 5.932], [8.918, 3.944, 23.704], [10.718, 2.274, 17.935], [2.374, 2.192, 23.328], [9.765, 7.617, 16.067], [8.916, 0.445, 23.7], [0.902, 9.193, 21.943], [10.289, 7.442, 22.229], [2.555, 7.385, 20.253], [5.841, 7.438, 20.071], [0.9, 2.194, 21.941], [6.626, 5.547, 19.704], [3.014, 2.074, 18.622], [10.694, 3.923, 20.093], [3.625, 9.2, 21.745], [10.384, 7.447, 20.126], [2.374, 9.193, 23.33], [2.375, 5.691, 23.324], [7.625, 5.692, 23.332], [5.336, 0.488, 20.073], [1.31, 2.28, 19.591], [5.041, 7.444, 22.226], [1.448, 8.95, 19.751], [3.669, 7.445, 23.696], [6.64, 9.31, 19.702], [9.223, 4.099, 18.406], [8.196, 5.976, 18.507], [7.621, 2.192, 23.329], [3.625, 0.164, 16.22], [6.747, 2.166, 19.634], [9.434, 2.137, 15.952], [1.226, 0.444, 23.756], [5.556, 5.371, 18.045], [3.669, 3.942, 23.695], [10.288, 0.443, 22.229], [9.282, 0.312, 18.543], [6.477, 7.446, 23.757], [6.15, 2.192, 21.938], [5.637, 9.437, 17.988], [10.827, 0.548, 20.072], [9.322, 0.238, 16.498], [4.279, 0.467, 18.054], [3.627, 5.694, 21.74], [2.7, 4.702, 18.987], [6.153, 5.694, 21.942], [5.036, 0.442, 22.229], [1.228, 3.945, 23.754], [10.614, 5.504, 18.113], [8.876, 9.193, 21.745], [7.624, 9.193, 23.329], [10.286, 3.943, 22.229], [8.919, 7.443, 23.702], [4.233, 3.782, 18.185], [1.228, 7.44, 23.755], [1.343, 5.893, 19.717], [9.729, 7.433, 18.001], [9.123, 4.073, 16.355], [8.234, 8.922, 18.516], [10.666, 9.385, 18.206], [8.229, 2.138, 18.072], [8.875, 5.693, 21.746], [0.903, 5.692, 21.935], [6.476, 3.943, 23.753], [7.838, 0.474, 19.969], [2.904, -0.671, 18.846], [5.04, 3.942, 22.224], [6.475, 0.442, 23.755], [3.622, 2.188, 21.742], [3.667, 0.444, 23.704], [7.818, 3.886, 19.878], [8.872, 2.196, 21.745], [5.56, 2.164, 17.955], [6.155, 9.194, 21.936], [3.991, 7.413, 18.038], [3.787, 4.054, 16.283], [8.805, 6.366, 13.941], [6.449, 4.405, 15.616], [1.258, 5.36, 15.774], [1.481, 7.43, 18.041], [7.692, 2.001, 14.827], [3.044, 2.168, 14.999], [0.428, 1.941, 14.677], [1.041, 9.475, 15.907], [7.184, 9.336, 15.698], [5.33, 3.848, 20.096], [0.514, 1.523, 12.054], [3.602, 2.627, 12.281]]}, "run_times": ["melt and quench of 2 cells with the learned potential PET-MAD, 64 runs (158 atoms): 2,030 to 7,822 s each on 4 vCPUs (AMD EPYC, Intel Xeon).", "r²SCAN relaxation, 126 runs (158 atoms): 132 to 1,208 s each on 16 vCPUs (AMD EPYC, Intel Xeon).", "HSE06 single point, 4 runs (158 atoms): 403 to 913 s each on 16 vCPUs (AMD EPYC, Intel Xeon)."]}